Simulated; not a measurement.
{"formula": "Ba3Rh4Sb4", "space_group": "Immm", "property": "orbital make-up of the electronic states", "method": {"name": "r²SCAN+rVV10, with Löwdin's projections of the states", "program": "our DFT code", "known_error": "In our tests on 61 crystals, our DFT code and VASP agreed within 0.05 eV on a centre and 1 point on a share nine times in ten, but another choice of orbitals often changes a share by 10 to 60% of itself, and typically moves a centre by 0.1 eV, or by 0.3 for an early metal's d and 0.7 for a metal's p."}, "notes": ["Our DFT code projects the states on free atoms' orbitals, made orthogonal by Löwdin's method, and our own script averages over energy, so counts and shares are approximate.", "A shell's centre is the mean energy of the middle 80% of its filled states, over all its element's atoms, and its marks are the means around their 10% and 90% points. Its count includes its share of the bonds, so a formally empty shell has one too.", "Energies are from the Fermi level, and states are counted down to −12 eV, or −17 for Ba 5p, Sb 5s and Sb 5p. A shell may have gaps between its marks, so its centre is a mean and needn't be a level. Weight in a distant band can pull a mark far out, and the centre too.", "Densities of states are of both spins, and are converged to about 5%, except beside narrow peaks and in dips. Those at the Fermi level are averaged over about 0.1 eV, so beside a steep edge they take in its tail.", "The rest of the states lies in shells that aren't named, such as most elements' outer s, or in no orbital, as between the atoms. Most metals' empty p shells aren't projected on, so their neighbours' counts and shares take in part of that weight.", "The empty d shell of Ba is projected on for the shares, and not for the counts.", "The d shell of Ba is wide enough to take in part of the neighbours' states, so its weight at the Fermi level can be too high.", "These states are calculated without spin–orbit coupling, which would split Ba 5p and Sb 5p."], "caution": "The crystal's structure or ground state is in some doubt; see the notes after the results.", "structure": {"cell": {"a": 4.504, "b": 4.719, "c": 26.771}, "sites": [["Ba", "2a", 0, 0, 0], ["Ba", "4j", 0.5, 0, 0.1475], ["Rh", "4i", 0, 0, 0.248], ["Rh", "4j", 0.5, 0, 0.3961], ["Sb", "4i", 0, 0, 0.4452], ["Sb", "4j", 0.5, 0, 0.299]], "relaxed_in": "r²SCAN+rVV10", "starting_structure": "a calculated one from the Alexandria database"}, "values": {"filled_shells": {"Ba 5p": {"electrons_per_atom": 6.0, "centre_eV": -13.26, "lower_mark_eV": -13.5, "upper_mark_eV": -12.3}, "Rh 4d": {"electrons_per_atom": 8.6, "centre_eV": -2.11, "lower_mark_eV": -4.0, "upper_mark_eV": -0.8}, "Sb 5s": {"electrons_per_atom": 1.6, "centre_eV": -9.66, "lower_mark_eV": -10.8, "upper_mark_eV": -6.1}, "Sb 5p": {"electrons_per_atom": 3.7, "centre_eV": -3.11, "lower_mark_eV": -5.2, "upper_mark_eV": -0.6}}, "states_at_the_fermi_level_per_eV_per_atom": 0.66, "mean_states_per_eV_per_atom_in_ranges_from_the_fermi_level": {"−1.5 to 0 eV": 0.92, "−0.3 to 0 eV": 0.73, "0 to 0.3 eV": 0.62, "0 to 1.5 eV": 0.49}, "shares_at_the_fermi_level_percent": {"Rh 4d": 46, "Sb 5p": 31, "Ba 5d": 16, "Sb 5s": 2, "the rest": 6}, "states_at_the_fermi_level_per_eV_per_atom_of_its_element": {"Ba 5d": 0.38, "Rh 4d": 0.84, "Sb 5s": 0.028, "Sb 5p": 0.56}}, "ground_state": {"method": "r²SCAN+rVV10", "program": "our DFT code", "energy_above_hull_meV_per_atom": 80, "magnetic_order": "ferromagnetic", "kind_of_order_is_decided_in_this_method": false}, "notes_on_the_results": {"notes": ["Within 1.5 eV of the Fermi level the density of states, per eV and atom and averaged over about 0.1 eV, is highest (2.08) at the lower end of that range. Within 1.5 eV of the Fermi level it is lowest (0.38) at +1.00 eV.", "The remaining notes are on the crystal's structure and ground state.", "The magnetic order is undecided, since the lowest states are too close to rank with confidence. DFT often gives a metal weak moments that the real one lacks, so this one's may not be real."]}, "run_times": {"this_property": ["Our DFT code, r²SCAN+rVV10 single point with density of states, 2 runs (11 atoms, 8×8×8 k-mesh, 15×15×15 k-mesh for the density of states, spin-polarised): 3.6 to 5.2 min each on 16 vCPUs.", "Of these, the runs added for the analysis of the shells (methods run: r²SCAN+rVV10) used 84 vCPU-minutes.", "Of these, the runs added for the analysis of the Fermi level (methods run: r²SCAN+rVV10) used 58 vCPU-minutes.", "A calculation may also rest on runs that weren't added for it."]}}